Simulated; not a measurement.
{"formula": "LaRh4B", "space_group": "P6/mmm", "property": "Bader charges", "method": {"name": "r²SCAN, with Bader's analysis of the density", "program": "our DFT code", "known_error": "In our tests on over 100 crystals, our DFT code's and VASP's mean charges of an element differed by 0.01 e in the median, and by about 0.3 e at most, in perchlorates, where our DFT code's match a calculation with all the electrons."}, "notes": ["A Bader charge is not an oxidation state: in a salt it's usually smaller, and in an alloy it also counts how the atoms share the space.", "Our own script averages the atoms' charges, and gives any maximum of the density on a bond between two like atoms of a non-metal or metalloid to those atoms.", "Electrons between the atoms, as in an electride, count as an atom's unless the density has a maximum there."], "values": {"mean_charges_e": {"La": 1.59, "Rh": -0.39, "B": -0.01}, "mean_basin_volumes_Å3": {"La": 19.5, "Rh": 16.8, "B": 7.1}}, "structure": {"cell": {"a": 5.409, "c": 7.398}, "sites": [["La", "1a", 0, 0, 0], ["La", "1b", 0, 0, 0.5], ["Rh", "2c", "1/3", "2/3", 0], ["Rh", "6i", 0.5, 0, 0.2971], ["B", "2d", "1/3", "2/3", 0.5]], "relaxed_in": "r²SCAN", "starting_structure": "a calculated one from the Alexandria database"}, "ground_state": {"method": "r²SCAN", "program": "our DFT code", "energy_above_hull_meV_per_atom": 45, "magnetic_order": "none"}, "run_times": {"this_property": ["Our DFT code, r²SCAN single point with Bader charges (12 atoms, 567 k-points): 30 s on 4 vCPUs (Intel Xeon)."]}}